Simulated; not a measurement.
{"formula": "Fe6GaSi", "space_group": "P4/mmm", "property": "surface energy and work function", "of": {"face": "(1 0 1)", "terminations": ["2 Fe, with 2 Fe at 0.82 Å and GaSi at 1.65 Å beneath it as cut", "2 Fe, with GaSi at 0.82 Å beneath it as cut"]}, "method": {"name": "r²SCAN on a slab", "program": "dft", "known_error": "In our r²SCAN tests on four faces of Fe and Ni, work functions were 0.25 to 1.0 eV too low, and Fe's mean surface energy matched measurement; other magnets' are untested."}, "notes": ["The slab was started in the crystal's magnetic order, and no other was tried at the face.", "The surface stress is rough: in our test on one face of a metal, it went from 0.8 to 1.9 N/m with the mesh and the thickness.", "The moments are sizes, for each element's outermost atoms, however deep those lie. Each is within a sphere whose radius is about 0.4 of its atom's shortest bond, so a change in that bond at the face changes the value by that alone.", "The slab's two sides differ, so its energy and stress are their means, and any pair of numbers is in the order of the terminations.", "The slab is bare and stoichiometric. A learned potential (PET-OMat) chose its cut and starting positions, from which r²SCAN relaxed it, with its middle held. A reconstruction may have been missed, and no other thickness was tried.", "The remaining notes are on the crystal's structure and ground state.", "r²SCAN puts the magnetic metals Cr, Fe and Co too low in energy beside many of their compounds, so one that has been made can seem unstable, most of all where that element is among its competing phases.", "r²SCAN can give a metal moments that are too large, or that the real one lacks, and can choose the wrong order."], "caution": "The crystal's structure or ground state is in some doubt; see the notes after the results.", "structure": {"cell": {"a": 4.197, "c": 5.332}, "sites": [["Fe", "1a", 0, 0, 0], ["Fe", "1d", 0.5, 0.5, 0.5], ["Fe", "4i", 0, 0.5, 0.2402], ["Ga", "1b", 0, 0, 0.5], ["Si", "1c", 0.5, 0.5, 0]], "relaxed_in": "r²SCAN", "starting_structure": "a calculated one from the Open Quantum Materials Database", "slab": {"atoms": 32, "thickness_A": 13.2, "surface_cell": {"a": 4.2, "b": 6.79, "gamma": 90.0}}}, "values": {"mean_surface_energy_J_per_m2": 2.32, "work_function_eV": [3.9, 3.77], "mean_tensile_surface_stress_averaged_over_directions_N_per_m": 1.2, "outer_atoms_move_out_from_slab_middle_A": [{"Fe": -0.16}, {"Fe": {"least": -0.3, "greatest": -0.11}}], "moment_within_spheres_of_topmost_atoms_μB": [{"Fe": 2.9}, {"Fe": 2.77}], "their_moment_within_spheres_in_the_crystal_μB": [{"Fe": 2.67}, {"Fe": 2.48}]}, "ground_state": {"method": "r²SCAN", "program": "dft", "energy_above_hull_meV_per_atom": 35, "magnetic_order": "ferromagnetic"}, "notes_on_the_results": {"notes": ["The cut breaks 35.1 Fe–Fe (2.46 to 2.77 Å), 17.6 Fe–Ga (2.51 to 2.97 Å) and 10.5 Fe–Si (2.46 to 2.67 Å) bonds per nm², for the two new faces together.", "Another cut of this face gives 2.29 J/m², as the mean of its two sides.", "Another cut of this face gives 2.34 J/m².", "The remaining notes are on the crystal's structure and ground state.", "Another structure of this formula, one built by analogy with a form of Ni₆GaSi, in space group P4/mmm too but with its atoms arranged differently, lies 33 meV per atom below the crystal."]}, "run_times": {"this_property": ["The learned potential PET-OMat, first guess at the structure, which DFT may not use (8 atoms): 9 s on 4 vCPUs (AMD EPYC).", "The learned potential PET-OMat, screening and relaxations of candidate slabs, 4 runs (at most 96 atoms): from 28 s (1 face) to 2.9 min (13 faces) on 16 vCPUs (AMD EPYC), summing to 5.2 min.", "r²SCAN relaxation in a fixed cell, 5 runs (spin-polarised, cell with vacuum): from 32 s (16 atoms, 81 k-points, 4 steps) to 5.9 min (64 atoms, 30 k-points, 7 steps) on 16 vCPUs (AMD EPYC), summing to 13 min.", "r²SCAN single point, 9 runs (spin-polarised): from 16 s (8 atoms, 13×13×13 k-mesh) to 4.4 min (64 atoms, 56 k-points, cell with vacuum) on 16 vCPUs (AMD EPYC), summing to 13 min.", "Together these used 8.3 vCPU-hours.", "These runs were for 5 cuts of its faces together."]}}